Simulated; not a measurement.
{"series": "Loss of Cp from MCp3 as a radical, in the gas", "what_changes": "the central atom, M", "about": "These values are gathered from the members' own records, and the series may have further members that aren't given here. A pair of members is compared in the methods that have both. The methods disagree on it if two put it in opposite orders, each by more than any stated margin, and it's otherwise too close to tell if one is within that margin. Signs are counted likewise. A percentage is null where the mean size is within the margin. Agreement between methods doesn't show that they're right.", "quantities": [{"quantity": "the reaction's enthalpy at 298 K, in kJ/mol", "methods_and_checks": [{"for": ["ScCp3", "YCp3", "LaCp3"], "about": "Single points, in Gaussian bases, on PBE0-D3(BJ) structures, with shared vibrational and spin–orbit terms. CCSD(T) is in a triple-zeta basis, with MP2's correction to quadruple zeta. A member may never have been made. The check that follows covers only the members that are marked as within it. On 30 measured transition metals' bond enthalpies (nearly all to F, Cl or methyl, and none of them to Zr or Hf), ωB97M-V is off by a mean of 18 kJ/mol (4.8%), and passes the marks that were set beforehand."}, {"for": ["AlCp3", "GaCp3"], "about": "Single points, in Gaussian bases, on PBE0-D3(BJ) structures, with shared vibrational and spin–orbit terms. CCSD(T) is in a triple-zeta basis, with MP2's correction to quadruple zeta. A member may never have been made. The check that follows covers only the members that are marked as within it. On 36 measured main-group bond enthalpies (nearly all to H, halogens or alkyls, and none of them to Ga or In), ωB97M-V is off by a mean of 10 kJ/mol (3.1%), and passes the marks that were set beforehand."}], "members": [{"member": "ScCp3", "ωB97M-V": 296.8, "PBE0-D3(BJ)": 288.8, "r²SCAN-D4": 291.0, "ωB97M(2)": 318.9, "CCSD(T)": 316.9}, {"member": "YCp3", "note": "The DFT code warned of YCp2 in CCSD(T) (large singles), so that method's value is less sure.", "ωB97M-V": 410.6, "PBE0-D3(BJ)": 388.2, "r²SCAN-D4": 382.6, "ωB97M(2)": 405.1, "CCSD(T)": 407.4}, {"member": "LaCp3", "note": "CCSD(T) is unsure for LaCp2, whose T1 diagnostic is 0.070.", "ωB97M-V": 432.7, "PBE0-D3(BJ)": 404.8, "r²SCAN-D4": 396.6, "ωB97M(2)": 428.1, "CCSD(T)": 429.3}, {"member": "AlCp3", "ωB97M-V": 272.4, "PBE0-D3(BJ)": 261.5, "r²SCAN-D4": 253.0, "ωB97M(2)": 273.4, "CCSD(T)": 269.5}, {"member": "GaCp3", "note": "By the learned potential, GaCp2 has a rearranged form, with 1 C–Ga bond broken, that is about 8 kJ/mol lower. The values are for the intact form.", "ωB97M-V": 246.7, "PBE0-D3(BJ)": 244.8, "r²SCAN-D4": 234.8, "ωB97M(2)": 260.2, "CCSD(T)": 257.9}], "agreement": {"margin": 4.0, "all methods": {"on_each_member's_sign": {"agree": 5, "disagree": 0}, "on_each_pair's_order": {"agree": 10, "disagree": 0}}, "PBE0-D3(BJ) against ωB97M-V": {"on_each_member's_sign": {"agree": 5, "disagree": 0}, "on_each_pair's_order": {"agree": 10, "disagree": 0}, "mean_difference": -14.2, "mean_absolute_difference_as_percent_of_the_mean_size": 4.3, "mean_absolute_difference_in_changes_between_members_as_percent_of_their_mean_size": 13.0}, "r²SCAN-D4 against ωB97M-V": {"on_each_member's_sign": {"agree": 5, "disagree": 0}, "on_each_pair's_order": {"agree": 10, "disagree": 0}, "mean_difference": -20.2, "mean_absolute_difference_as_percent_of_the_mean_size": 6.1, "mean_absolute_difference_in_changes_between_members_as_percent_of_their_mean_size": 15.0}, "ωB97M(2) against ωB97M-V": {"on_each_member's_sign": {"agree": 5, "disagree": 0}, "on_each_pair's_order": {"agree": 10, "disagree": 0}, "mean_difference": 5.3, "mean_absolute_difference_as_percent_of_the_mean_size": 2.8, "mean_absolute_difference_in_changes_between_members_as_percent_of_their_mean_size": 14.4}, "CCSD(T) against ωB97M-V": {"on_each_member's_sign": {"agree": 5, "disagree": 0}, "on_each_pair's_order": {"agree": 10, "disagree": 0}, "mean_difference": 4.36, "mean_absolute_difference_as_percent_of_the_mean_size": 2.5, "mean_absolute_difference_in_changes_between_members_as_percent_of_their_mean_size": 12.0}}}]}